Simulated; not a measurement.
{"formula": "Lu2MgSe4", "space_group": "Fd-3m", "property": "Bader charges", "method": {"name": "r²SCAN+rVV10, with Bader's analysis of the density", "program": "our DFT code", "known_error": "In our tests on over 100 crystals, our DFT code's and VASP's mean charges of an element differed by 0.01 e in the median, and by about 0.3 e at most, in perchlorates, where our DFT code's match a calculation with all the electrons."}, "notes": ["A Bader charge is not an oxidation state: in a salt it's usually smaller, and in an alloy it also counts how the atoms share the space.", "Our own script averages the atoms' charges, and gives any maximum of the density on a bond between two like atoms of a non-metal or metalloid to those atoms.", "The remaining notes are on the crystal's structure and ground state.", "The gap in r²SCAN+rVV10 is typically 20 to 30% too narrow, by our tests."], "caution": "The crystal's structure or ground state is in some doubt; see the notes after the results.", "structure": {"origin_choice": 2, "cell": {"a": 11.406}, "sites": [["Lu", "16c", 0, 0, 0], ["Mg", "8b", 0.375, 0.375, 0.375], ["Se", "32e", 0.2447, 0.2447, 0.2447]], "relaxed_in": "r²SCAN+rVV10", "starting_structure": "a calculated one from the Materials Project"}, "values": {"mean_charges_e": {"Lu": 1.93, "Mg": 1.66, "Se": -1.38}, "mean_basin_volumes_Å3": {"Lu": 14.4, "Mg": 7.1, "Se": 37.4}}, "ground_state": {"method": "r²SCAN+rVV10", "program": "our DFT code", "energy_above_hull_meV_per_atom": 0, "magnetic_order": "none"}, "notes_on_the_results": {"notes": ["The remaining notes are on the crystal's structure and ground state.", "Learned potentials relaxed some other structures of this formula and put them higher, and DFT didn't calculate them, so one may still be lower."]}, "run_times": {"this_property": ["Our DFT code, r²SCAN+rVV10 single point with Bader charges (14 atoms, 5×5×5 k-mesh): 28 s on 4 vCPUs (AMD EPYC)."]}}